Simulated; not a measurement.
{"formula": "KSnIO6", "space_group": "P312", "property": "orbital make-up of the electronic states", "method": {"name": "r²SCAN, with Löwdin's projections of the states", "program": "our DFT code", "known_error": "In our tests on 61 crystals, our DFT code and VASP agreed within 0.05 eV on a centre and 1 point on a share nine times in ten, but another choice of orbitals often changes a share by 10 to 60% of itself, and typically moves a centre by 0.1 eV, or by 0.3 for an early metal's d and 0.7 for a metal's p."}, "notes": ["Our DFT code projects the states on free atoms' orbitals, made orthogonal by Löwdin's method, and our own script averages over energy, so counts and shares are approximate.", "A shell's centre is the mean energy of the middle 80% of its filled states, over all its element's atoms, and its marks are the means around their 10% and 90% points. Its count includes its share of the bonds, so a formally empty shell has one too.", "What a shell has below the lowest energy that is counted, as in the 2s bands of N, O and F, is left out, so its count can be short.", "Energies are from the valence-band top, and states are counted down to −12 eV, or −17 for K 3p and Sn 5s. A shell may have gaps between its marks, so its centre is a mean and needn't be a level. Weight in a distant band can pull a mark far out, and the centre too.", "The shares of the highest filled and the lowest empty state are means over any states that are degenerate with them. Those within 0.3 eV can differ, since a flatter band nearby can outweigh that state.", "These states are calculated without spin–orbit coupling, which would split I 5p and Sn 5p.", "The remaining notes are on the crystal's structure and ground state.", "The gap in r²SCAN is typically 20 to 30% too narrow, by our tests."], "caution": "Some of these results are doubtful; see the notes after them.", "structure": {"cell": {"a": 5.297, "c": 5.941}, "sites": [["K", "1a", 0, 0, 0], ["Sn", "1d", "1/3", "2/3", 0.5], ["I", "1f", "2/3", "1/3", 0.5], ["O", "6l", 0.3924, 0.0254, 0.6834]], "relaxed_in": "r²SCAN", "starting_structure": "a calculated one, made by putting other elements into a structure from the Materials Project or the Crystallography Open Database and relaxing it with the learned potential PET-OMat"}, "values": {"filled_shells": {"K 3p": {"electrons_per_atom": 6.0, "centre_eV": -10.15, "lower_mark_eV": -10.3, "upper_mark_eV": -10.0}, "Sn 5s": {"electrons_per_atom": 0.7, "centre_eV": -6.12, "lower_mark_eV": -9.9, "upper_mark_eV": -4.9}, "Sn 5p": {"electrons_per_atom": 0.9, "centre_eV": -3.6, "lower_mark_eV": -6.7, "upper_mark_eV": -1.8}, "I 5p": {"electrons_per_atom": 1.5, "centre_eV": -5.55, "lower_mark_eV": -6.1, "upper_mark_eV": -4.8}, "O 2p": {"electrons_per_atom": 5.0, "centre_eV": -1.91, "lower_mark_eV": -5.6, "upper_mark_eV": -0.2}}, "shares_within_0.3_eV_of_the_valence_band_top_percent": {"O 2p": 98, "the rest": 2}, "shares_within_0.3_eV_of_the_conduction_band_bottom_percent": {"O 2p": 43, "Sn 5s": 10, "the rest": 48}, "shares_of_the_highest_filled_state_percent": {"O 2p": 98, "the rest": 2}, "shares_of_the_lowest_empty_state_percent": {"O 2p": 39, "Sn 5s": 9, "the rest": 52}}, "ground_state": {"method": "r²SCAN", "program": "our DFT code", "energy_above_hull_meV_per_atom": 28, "magnetic_order": "none"}, "notes_on_the_results": {"notes": ["The highest energy at which K 3p holds most of the states is −9.78 eV, and the next band begins 3.40 eV above that.", "The rest of the states lies in shells that aren't named, such as most elements' outer s, or in no orbital, as between the atoms. At the conduction-band bottom it is so large that the named shells are a poor description. Most metals' empty p shells aren't projected on, so their neighbours' counts and shares take in part of that weight."]}, "run_times": {"this_property": ["Our DFT code, r²SCAN single point with density of states (9 atoms, 180 k-points, 1,440-point k-mesh for the density of states): 14 s on 16 vCPUs (Intel Xeon)."]}}